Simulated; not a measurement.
{"material": "amorphous C₇₂H₂₈ at 1.732 g/cm³", "family": "covalent amorphous films", "design": {"base": "C", "second": "H", "second_percent": 28, "third": null, "third_percent": 0, "fourth": null, "fourth_percent": 0, "packing": 61}, "nominal_atomic_percent": {"C": 72.0, "H": 28.0}, "method": "Learned potentials (NEPs) cooled 6 melts of about 122 atoms (starting temperature 4000 K) at 35 to 560 K/ps, at the design's density. Of several coolings of each, the amorphous one of lowest energy was annealed by the learned potential PET-MAD. The amorphous ones were 6 from NEP89. r²SCAN+rVV10 then relaxed each glass's atoms at 0 K. Springs hindered gas molecules from forming while it was hot, and where there is Si they also hinder any O from bonding to C or H. The density is an input. So fast a quench leaves far more dangling bonds than a real film has, and the composition may really crystallise or unmix. VASP then calculated the cells in r²SCAN+rVV10 at one k-point, without spin. A cell counts as relaxed if no force is over 0.15 eV/Å. A learned potential proposes how the ions follow a strain or a field, and directions in which it slides are pinned. That can leave one cell's modulus a fifth too high. The moduli are Voigt's averages, an upper bound. Neighbours are counted within 0.4 Å of the sum of their covalent radii but not across four-membered rings, and their means are over the atoms other than hydrogen. The mean bond length averages each kind of bond's median, and leaves out bonds to hydrogen. The formation energy is from the elements' crystals and molecules, whose runs had their own cutoff and k-meshes, with no correction. The electrons' responses are plain r²SCAN's. The spectrum is of independent electrons on a finer mesh, with the empty bands raised by HSE06's shift. The index is at 633 nm, from ε∞ in a finite field, with that spectrum's dispersion. A defect's absorption can pull a cell's index below √ε∞.", "check_against_measurements": {"summary": "Against measurements on deposited films, at their measured densities, this method's mean error, and its root-mean-square error in a change, were: Young's modulus 15% high and 31% (9 cases, and 4 with no value); index 31% high and 76% (10 cases, and 7 with no value); dielectric constant κ 4% low and 23% (13 cases, and 1 with no value). Over amorphous materials of all sorts, they were 1% high and 2% for 50 bond lengths, and 1% high and 13% for 53 coordination numbers. The index did no better than predicting no change. No formation energy or thermal conductivity was compared.", "properties": {"Young's modulus": {"bar": "missed, with an error in a change of 31%, against a bar of 22% and 143% for predicting no change", "least_change_taken_as_resolved": "37%"}, "dielectric constant κ": {"bar": "missed, with an error in a change of 23%, against a bar of 15% and 40% for predicting no change", "least_change_taken_as_resolved": "27%"}, "mean bond length": {"bar": "missed, with an error in a change of 2.7% among films, against a bar of 2% and 22% for predicting no change", "least_change_taken_as_resolved": "4%"}, "mean coordination number": {"bar": "missed, with an error in a change of 13% (15% among films), against a bar of 10% and 69% for predicting no change", "least_change_taken_as_resolved": "17%"}}, "failed": {"refractive index": "an error in a change of 76%, against a bar of 3.5% and 18% for predicting no change"}}, "density_g_per_cm3": {"mean": 1.732, "standard_error": 0.0, "cells": 6}, "youngs_modulus_gpa": {"mean": 108.863, "standard_error": 3.34, "cells": 6}, "mean_coordination": {"mean": 3.154, "standard_error": 0.012, "cells": 6}, "mean_bond_length_angstrom": {"mean": 1.437, "standard_error": 0.006, "cells": 6}, "formation_energy_ev_per_atom": {"mean": 0.278, "standard_error": 0.025, "cells": 6}, "pressure_gpa": {"mean": 1.275, "standard_error": 0.403, "cells": 6}, "reuss_lower_bound_on_youngs_modulus_gpa": 74.292, "neighbours": {"C": {"C": {"number": 2.766, "median_distance_angstrom": 1.437}, "H": {"number": 0.389, "median_distance_angstrom": 1.086}}, "H": {"C": {"number": 1.0, "median_distance_angstrom": 1.086}}}, "notes_on_the_results": {"remarks": ["Cell 1 gave no response to a field. Its ε∞ was very uneven or far too large, as a level in the gap can make it, and is left out.", "Cell 2 gave no response to a field. Its gap in r²SCAN is under 0.25 eV, which is too narrow for a finite field.", "Cell 3 gave no response to a field. Its gap in r²SCAN is under 0.25 eV, which is too narrow for a finite field.", "Cell 4 gave no response to a field. Its gap in r²SCAN is under 0.25 eV, which is too narrow for a finite field.", "HSE06's highest filled and lowest empty levels at Γ, which may be a defect's, lie 0.89, 0.17, 0.30, 0.35 eV apart in the cells. It puts the six levels on each side of the gap 0.52 eV further apart, on average, than r²SCAN does."]}, "run_times": ["melt and quenches on learned NEPs in LAMMPS, and an anneal on PET-MAD-S 1.6, 6 runs (121 to 122 atoms): 5,834 to 12,672 s each on 4 vCPUs (AMD EPYC).", "r²SCAN+rVV10 relaxation in VASP, 6 runs (121 to 122 atoms): 311 to 1,664 s each on 16 vCPUs (AMD EPYC, Intel Xeon).", "r²SCAN response to a field in VASP (122 atoms): 3,336 s on 16 vCPUs (AMD EPYC).", "a step, with no result, 2 runs: 300 to 4,111 s each on 16 vCPUs (Intel Xeon).", "r²SCAN+rVV10 elastic constants in VASP, 6 runs (121 to 122 atoms): 596 to 1,223 s each on 16 vCPUs (AMD EPYC).", "HSE06 levels in VASP, 4 runs (121 to 122 atoms): 83 to 561 s each on 16 vCPUs (AMD EPYC, Intel Xeon).", "r²SCAN optical spectrum in VASP, 4 runs (121 to 122 atoms): 289 to 645 s each on 16 vCPUs (AMD EPYC, Intel Xeon).", "r²SCAN response to a field in VASP, with no result, 3 runs: 48 to 60 s each on 16 vCPUs (Intel Xeon)."]}